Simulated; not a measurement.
{"formula": "LiBeAsO4", "space_group": "I-4", "property": "effective masses", "method": {"name": "r²SCAN without spin–orbit coupling or phonons, as the bare bands' conductivity masses, averaged over each edge's carriers at 300 K", "program": "The DFT code and BoltzTraP2 26.3.1", "known_error": "We have no test on bands as narrow as its holes', whose masses depend strongly on the functional, and whose real carriers often hop as small polarons, while in our tests the electrons' masses of 12 semiconductors were 8% off HSE06's."}, "notes": ["A carrier's mass is the harmonic mean over directions.", "The distance to the next band is the least at one k-point, among the states within 0.1 eV of the edge.", "Coordinates of k are in the reciprocal axes of the conventional cell.", "The remaining notes are on the crystal's structure and ground state.", "The gap in r²SCAN is typically 20 to 30% too narrow, by our tests."], "structure": {"cell": {"a": 4.497, "c": 7.336}, "sites": [["Li", "2a", 0, 0, 0], ["Be", "2c", 0, 0.5, 0.25], ["As", "2b", 0, 0, 0.5], ["O", "8g", 0.1771, 0.2605, 0.3745]], "relaxed_in": "r²SCAN", "starting_structure": "a calculated one from the Alexandria database"}, "values": {"electron_mass_mₑ": 0.6, "electron_masses_by_direction_mₑ": {"in the ab plane": 0.63, "along c": 0.54}, "electron_density_of_states_mass_mₑ": 0.59, "effective_density_of_conduction_states_at_300_K_per_cm3": 1.1e+19, "conduction_bottom_at": "Γ", "distance_to_the_next_conduction_band_eV": 2.53, "hole_mass_mₑ": 4.0, "hole_masses_by_direction_mₑ": {"in the ab plane": 3.6, "along c": 5.6}, "hole_density_of_states_mass_mₑ": 13, "effective_density_of_valence_states_at_300_K_per_cm3": 1.1e+21, "valence_top_at": "zone-boundary point k = (0.5, 0, 0.5)", "distance_to_the_next_valence_band_eV": 0.12}, "ground_state": {"method": "r²SCAN", "program": "dft", "energy_above_hull_meV_per_atom": 0, "magnetic_order": "none"}, "run_times": {"this_property": ["r²SCAN single point with band energies, 5 runs (7 atoms, 5×5×5 k-mesh): from 9 s (bands at 105 k-points) to 25 s (bands at 320 k-points) on 4 vCPUs (Intel Xeon), summing to 69 s.", "BoltzTraP2, band interpolation and Boltzmann transport (7 atoms, 4 bands, 436 irreducible k-points): 11 s on 4 vCPUs (AMD EPYC).", "Together these used 5.3 vCPU-minutes."]}}